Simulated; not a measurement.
{"formula": "Pb3V2O8", "space_group": "C2", "property": "electric field gradients and quadrupole couplings", "method": {"name": "r²SCAN", "program": "dft", "known_error": "In our tests on 74 crystals, 83 quadrupole couplings of various elements lay typically 10% from the measured ones, and within 25% four times in five, though small ones can be far off."}, "notes": ["The gradients are for atoms at rest. Vzz is the tensor's principal value of largest size. A coupling is the size of eQVzz/h, for the isotope's tabulated quadrupole moment Q (Stone, IAEA, INDC(NDS)-0833, 2021). A site's number counts its element's sites in the structure's order.", "Spin–orbit coupling is left out, which can move the gradients at and beside Pb. In our tests it moved some heavy elements' by next to nothing, and Bi's in Bi₂Se₃ by over half.", "We haven't compared a gradient at Pb1 and Pb2 with measurement, so the known error doesn't cover it.", "The remaining notes are on the crystal's structure and ground state.", "In our tests on thirteen oxides of pentavalent V, the gap in r²SCAN was from 13% narrower than the measured one to 30% wider, and more often wider.", "With spin–orbit coupling a gap in r²SCAN is usually too narrow, so it needn't be nearer the real one than the gap without."], "caution": "Some of these results are doubtful; see the notes after them.", "structure": {"cell": {"a": 9.405, "b": 6.298, "c": 7.483, "beta": 116.19}, "sites": [["Pb", "2a", 0, 0, 0], ["Pb", "4c", 0.2244, 0.946, 0.6187], ["V", "4c", 0.0937, 0.5054, 0.7982], ["O", "4c", 0.026, 0.2868, 0.2933], ["O", "4c", 0.0381, 0.7097, 0.2335], ["O", "4c", 0.2045, 0.5603, 0.6733], ["O", "4c", 0.2249, 0.4579, 0.0392]], "relaxed_in": "r²SCAN", "starting_structure": "a calculated one from the Materials Project"}, "values": {"sites": {"Pb1": {"Vzz_1e21_V_per_m2": 16.2, "asymmetry": 0.11}, "Pb2": {"Vzz_1e21_V_per_m2": -16.0, "asymmetry": 0.39}, "V": {"Vzz_1e21_V_per_m2": 2.46, "asymmetry": 0.39, "Vzz_axis": "at 73° to its shortest bond (to O)", "isotope": "51V", "quadrupole_coupling_size_MHz": 3.1, "highest_NQR_line_MHz": 0.654}, "O1": {"Vzz_1e21_V_per_m2": 2.52, "asymmetry": 0.93, "isotope": "17O", "quadrupole_coupling_size_MHz": 1.56, "highest_NQR_line_MHz": 0.418}, "O2": {"Vzz_1e21_V_per_m2": -1.9, "asymmetry": 0.41, "isotope": "17O", "quadrupole_coupling_size_MHz": 1.17, "highest_NQR_line_MHz": 0.342}, "O3": {"Vzz_1e21_V_per_m2": -1.94, "asymmetry": 0.68, "isotope": "17O", "quadrupole_coupling_size_MHz": 1.2, "highest_NQR_line_MHz": 0.334}, "O4": {"Vzz_1e21_V_per_m2": 2.56, "asymmetry": 0.86, "isotope": "17O", "quadrupole_coupling_size_MHz": 1.58, "highest_NQR_line_MHz": 0.428}}}, "ground_state": {"method": "r²SCAN", "program": "dft", "energy_above_hull_meV_per_atom": 0, "magnetic_order": "none"}, "notes_on_the_results": {"notes": ["By Löwdin's projections, V's d orbitals hold 3.29 electrons, and dxy + dx²−y² − (dxz + dyz)/2 − dz² is +0.04, with z along the axis of Vzz. These counts move charge from anions to cations, so they compare only between sites with like neighbours, and to about 0.03 electron. A positive imbalance makes Vzz more positive, but uneven p orbitals, which aren't counted, often outweigh it.", "Where the asymmetry is near 1, Vzz's sign and axis say little."]}, "run_times": {"this_property": ["r²SCAN single point with electric field gradients (13 atoms, 192 k-points): 36 s on 4 vCPUs (AMD EPYC).", "r²SCAN single point (13 atoms, 192 k-points): 35 s on 4 vCPUs (AMD EPYC).", "Together these used 4.7 vCPU-minutes."]}}